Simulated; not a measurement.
{"formula": "Sc2Mn12Si7", "space_group": "P-6", "property": "magnetic moments under pressure", "method": {"name": "r²SCAN, from cells of slightly less and more volume with the shape and atoms relaxed, at 0 K", "program": "dft", "known_error": "In our tests of r²SCAN on three strongly magnetic metals, the net moment's fall with pressure was within 12% of the measured one in two of them, but three times too small in YFe₂, and in 29 crystals whose d ln m/d ln V was 1 or more, another meta-GGA found no magnetic order in half, and typically differed by a factor of two in the rest."}, "notes": ["r²SCAN can give V, Cr or Mn moments that are too large, or that the real metal lacks, and may then make it far too soft. In one test, on ten metals in which a third or more of the atoms were of those elements and had at least 1 μB, three bulk moduli were 24 to 43% below the measured ones, and the rest within 18%.", "The remaining notes are on the crystal's structure and ground state.", "r²SCAN can give a metal moments that are too large, or that the real one lacks, and can choose the wrong order.", "r²SCAN's large moments on Mn made several metals' volumes over 5% too large in our tests."], "caution": "The crystal's structure or ground state is in some doubt; see the notes after the results.", "structure": {"cell": {"a": 9.75, "c": 3.596}, "sites": [["Sc", "1a", 0, 0, 0], ["Sc", "1d", "1/3", "2/3", 0.5], ["Mn", "3j", 0.1017, 0.3822, 0], ["Mn", "3j", 0.388, 0.2157, 0], ["Mn", "3k", 0.0502, 0.7653, 0.5], ["Mn", "3k", 0.5387, 0.1103, 0.5], ["Si", "1e", "2/3", "1/3", 0], ["Si", "3j", 0.0847, 0.618, 0], ["Si", "3k", 0.2438, 0.0394, 0.5]], "relaxed_in": "r²SCAN", "starting_structure": "a calculated one from the Alexandria database"}, "values": {"log_moment_slope_with_log_volume": 1.36, "hydrostatic_bulk_modulus_GPa": 84.8}, "ground_state": {"method": "r²SCAN", "program": "dft", "energy_above_hull_meV_per_atom": 40, "magnetic_order": "ferrimagnetic", "kind_of_order_is_decided_in_this_method": false}, "notes_on_the_results": {"notes": ["With 2% less and more volume (steps of 0.02 in ln V), and the shape and atoms relaxed, in the same magnetic order, the pressure changes by +1.81 and −1.58 GPa, which is a bulk modulus of 84.8 GPa. Each 1% of volume changes a by 0.24% and c by 0.52%.", "The integral of the spin density's size, which is 1.92 μB per atom, changes by −2.72% when squeezed and by +2.71% when stretched, so d ln m/d ln V is 1.36. The net moment changes by +0.003 and +0.060 μB per formula unit.", "The remaining notes are on the crystal's structure and ground state.", "The magnetic order is undecided, since the lowest states are too close to rank with confidence.", "A non-collinear magnetic order, of which none was calculated, is likely to be lower."]}, "run_times": {"this_property": ["r²SCAN relaxation in a fixed cell, 5 runs (21 atoms, 350 k-points, spin-polarised): from 43 s (2 steps) to 2.3 min (4 steps) on 16 vCPUs, summing to 5.7 min."]}}